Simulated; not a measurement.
{"formula": "Cu3CdTi4O12", "space_group": "Im-3", "property": "the electronic and static permittivities, Born charges and optical vibrations at Γ", "method": {"name": "the dielectric response, starting from the crystal as relaxed in revPBE", "program": "our DFT code", "run_in": "revPBE", "as_run": ["Our DFT code calculated the response to a field and the vibrations at Γ by perturbation theory in revPBE, for the relaxed crystal, in its magnetic order."], "by_quantity": ["birefringence: revPBE, of the electrons alone, at long wavelengths; in size", "refractive index: revPBE, of the electrons alone, at long wavelengths"], "in_general": "Perturbation theory gives the electronic permittivity and, except in most magnets, the Born charges. Where it can't take the ground state's functional, another stands in. Harmonic vibrations give the ions' part. Against measurements, r²SCAN's electronic permittivity was typically 5% off (HSE06's 2%), at worst 31% high or 66% low, and the top frequency 3%. Across 120 crystals, r²SCAN's static permittivity was typically 4% off below 20, and 21% above. Our DFT code gives the electrons' response and force constants. A repeat uses VASP. Our own scripts take slopes where runs give only forces or Berry phases, impose symmetry and sum rules, find the modes, and apply Gonze and Lee's formulas.", "caveats": ["In our tests r²SCAN's ε∞ was 7% above measurement in GaAs, but 29% in Cu₂O, whose band edge has d states."]}, "notes": ["Our DFT code calculated the response to a field and the vibrations at Γ by perturbation theory in revPBE, for the relaxed crystal, in its magnetic order."], "caution": "Some of these results are doubtful; see the notes after them.", "structure": {"cell": {"a": 7.501}, "sites": [["Cu", "6b", 0, 0.5, 0.5], ["Cd", "2a", 0, 0, 0], ["Ti", "8c", 0.25, 0.25, 0.25], ["O", "24g", 0, 0.179, 0.3043]], "relaxed_in": "revPBE", "starting_structure": "a measured one from the Crystallography Open Database"}, "values": {"electronic_permittivity": 10.49, "static_permittivity": null, "refractive_index": 3.239, "birefringence": 0, "lowest_optical_vibration_at_Γ_in_cm⁻¹": -74, "highest_vibration_at_Γ_without_the_longitudinal_shift_in_cm⁻¹": 669, "highest_vibration_at_Γ_with_the_longitudinal_shift_in_cm⁻¹": 669}, "notes_on_the_results": {"notes": ["Electronic permittivity ε∞, with the ions held: 10.49. Well below the gap and above the vibrations, the mean gives a refractive index of 3.239. In revPBE, whose gaps are usually too narrow, the least direct gap is only 0.64 eV, so the index and the figures that follow from it may be too large. In our tests r²SCAN's ε∞ was 7% above measurement in GaAs, but 29% in Cu₂O, whose band edge has d states.", "Born charges in e, as means over directions: Cu +1.89 (principal values +1.12, +2.17 and +2.37), Cd +2.76, Ti +7.19, O −3.10 (principal values −5.25, −2.42 and −1.62).", "The static permittivity is too unsure to count as a result. A vibration at Γ is imaginary, at 74i cm⁻¹, so in revPBE the crystal would distort, unless zero-point motion or heat holds it. The ions' response holds only at a minimum. Moving the atoms along the vibration at 74i cm⁻¹ would lower the space group to Imm2 or R3, or further, depending on how its components are combined. From the electrons and the real vibrations alone, the static permittivity would be 57.3.", "Optical vibrations at Γ, without the longitudinal shift, run from 74i to 669 cm⁻¹, and number 57. Other imaginary ones lie at 64i cm⁻¹. The lowest one's kinetic energy is 50% Ti, 29% O, 11% Cu and 11% Cd, and the highest one's 100% O. With the field that a long polar wave brings, the polar vibrations reach 602 cm⁻¹ at most, so the highest frequency is still the 669 of one that isn't polar."], "on_the_method": {"caveats": ["In revPBE, whose gaps are usually too narrow, the least direct gap is only 0.64 eV, so the index and the figures that follow from it may be too large.", "The static permittivity is too unsure to count as a result. A vibration at Γ is imaginary, at 74i cm⁻¹, so in revPBE the crystal would distort, unless zero-point motion or heat holds it.", "Other imaginary ones lie at 64i cm⁻¹."]}}, "run_times": {"this_calculation": ["Our DFT code, revPBE DFPT Γ-point phonons, permittivity and Born charges with their ground state (40 atoms, 5×5×5 k-mesh, 6×6×6 k-mesh for the field's response in a reduced basis, spin-polarised): 26 min on 32 vCPUs (AMD EPYC)."]}}